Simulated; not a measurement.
{"film": "amorphous In–Ga–Zn oxide (In:Ga:Zn = 1:1:2)", "defect": "one added H", "method": "Plane-wave PAW DFT in VASP 6.6.1, with the potentials In_d, Ga_d_GW, Zn, O and H, at 450 eV, in a periodic amorphous cell of about 72 metal atoms, made self-consistent at the one k-point (¼, ¼, ¼). Each run begins with a rough one in PBEsol, which in a charged cell gives a BRMIX warning, as it starts from neutral atoms. Every run is a single point at a structure that r²SCAN relaxed in our DFT code, in a cell that a learned potential had quenched. A defect's structure is a minimum from a search about one site. It needn't be the lowest there, nor its charge the stable one. The cell has one defect for about 100 O, and a uniform background cancels any charge. Its O are matched to the perfect film's by the least movement, which also names any vacant site, and a distance from the defect is from the nearest of that site and its H. r²SCAN and LAK are meta-GGAs, and HSE06 is a screened hybrid. A hyperfine coupling, as ESR or ENDOR sees it, is between the cell's one unpaired electron and a nucleus, with the atoms at rest, scalar relativity and no spin–orbit coupling. It has an isotropic (Fermi contact) part and a dipolar one, and its principal values include both. The core's polarisation is included for O, and left out for the metals. The nuclear g-factors are 5.586 for ¹H, −0.758 for ¹⁷O, 1.231 for ¹¹⁵In, 1.344 for ⁶⁹Ga and 0.350 for ⁶⁷Zn, from PySCF's table. An atom's spin is that within its own sphere, so the atoms' spins add up to less than one, and H's small sphere holds only about 37% of a neutral H atom's. The spread is the share of the atoms over which the spin lies, by the participation ratio of their spins' sizes. The pattern's standard deviation is that in field of all the ESR lines together, resolved splittings included, from the couplings of all the cell's In, Ga and H, taken as those isotopes, over all directions, at a g of 2 and in a much greater field. It isn't one line's width, and where one nucleus gives most of it, ESR may see separate lines. In, Ga and Zn count as bonded to O within 2.65, 2.35 and 2.5 Å, and to H within 2.45, 2.2 and 2.25, and H to O within 1.3.", "film's_making": "The film is modelled by 8 cubic, periodic and stoichiometric cells of 162 atoms, with no surface and no hydrogen of their own. A learned potential cooled each from a melt, at 30 K/ps from 1,900 to 700 K, at no pressure. Most compositions were cooled more slowly, but those like this one then tend to crystallise. r²SCAN relaxed the cells to zero pressure, though a cube keeps a shear stress of about 1 GPa, and aged them: it put a vacancy (neutral, and +2) or a proton at each O, or a hydride beside each metal atom, relaxed, undid that and relaxed again, and kept any form that was over 0.04 eV lower with no O–O or metal–metal bond. A wider search can still find lower ones. A sputtered or ALD film isn't made so, and its structure may differ.", "known_errors": "Such a form is almost never the stable one, and many sites have none. Of about 2,100, 99% lay over the mean of the two neighbouring charges in HSE06, and a neutral H atom by 1.7 to 3.2 eV. In eight small radicals in r²SCAN, each element's largest principal values were on average within 3% of those of PySCF with all electrons. In another, whose spin lies in a p orbital of O, r²SCAN's isotropic part there was 50% too large, and HSE06's 4%. At a Zn with spin in its d shell, the core's term that is left out can exceed the isotropic coupling. In six defects' cells in r²SCAN, four k-points moved the largest isotropic coupling by at most 3%, though in three the gap closed, so a larger cell, which wasn't tried, might not hold the electron so. LAK's and HSE06's values are at r²SCAN's structure, and would differ at their own. No second code has repeated a film.", "lab_check": "Against the largest principal values at ten nuclei, of interstitial Zn in ZnSe, H in CaF₂, muonium in MgO and the radicals ZnH, GaO and InO, HSE06's median miss was 5%, with eight within 30%, which passes our bars of 15% and three quarters. r²SCAN's was 5%, and LAK's 6%. But the only Ga and In among them, in GaO and InO, were 46 and 68% too small in HSE06, 30 and 44% in r²SCAN, and 10 and 12% in LAK. We found no measured coupling of a vacancy, or in a film.", "series": "Hyperfine couplings: added H atoms in amorphous In–Ga–Zn oxide (In:Ga:Zn = 1:1:2)", "cell": {"name": "cell 3, site 87", "atoms_with_no_defect": "In18 Ga18 Zn36 O90", "side_Å": 12.61, "film's_density_g/cm³": 5.67}, "charge": "0", "hydrogen_is": "H on metal", "atoms_within_4_Å_of_the_defect_or_described_below,_by_their_numbers_in_this_cell,_xyz_in_Å": "H 162: 0.00 0.00 0.00; Zn 64: 1.77 0.13 -0.07; O 87: -1.45 -0.05 -1.58; O 133: 1.21 -0.45 2.01; O 110: 1.36 1.25 -1.76; O 102: -1.50 1.39 1.53; O 140: 1.80 -1.71 -0.92; Ga 32: -0.43 1.29 -2.34; Zn 47: -2.89 -0.02 -0.12; In 4: 0.41 1.49 2.50; O 94: 2.17 1.98 1.05; In 3: 0.45 -3.11 -0.22; Zn 49: -1.90 2.59 0.04; Zn 48: 0.45 -2.07 2.54; O 130: -0.79 2.91 -1.55; Ga 34: -1.67 -1.70 -2.42; O 146: -0.83 -3.02 1.39; Zn 36: 1.58 -1.72 -2.80; O 150: 3.65 -0.15 0.64; O 95: -0.95 -3.23 -1.74; O 97: -3.38 -0.52 1.74; Zn 52: -2.37 -2.02 2.38; Ga 24: 1.74 3.07 -1.73; O 86: -3.42 -1.73 -0.94; O 113: -0.14 -1.46 -3.69", "about_this_form": ["This form is a minimum in r²SCAN, but not in HSE06. Relaxing it in HSE06 in our DFT code led to another structure, with a move of 1.4 Å and a formation energy about 1.9 eV lower, whose highest electron lies in the conduction band. All values here, HSE06's included, are at r²SCAN's structure."], "electrons": "one fewer than O²⁻, OH⁻, H⁻ and H₂ need, as with a neutral H atom or a hole on O", "spin's_spread": {"r²SCAN": 0.03, "LAK": 0.03, "HSE06": 0.027}, "atom_with_the_most_spin_in_its_sphere": {"r²SCAN": "H 162", "LAK": "H 162", "HSE06": "H 162"}, "nuclei,_which_are_any_H_and_the_atoms_with_the_most_spin_or_contact_density": [{"nucleus": "¹H of atom 162", "neighbours_(and_how_many_O_each_metal_has)": "Zn at 1.78 Å (5 O); nearest O at 2.14 and 2.38 Å", "spin_in_s,_p_and_d": {"r²SCAN": "0.279 0.001 0.000", "LAK": "0.283 0.001 0.000", "HSE06": "0.297 0.001 0.000"}, "isotropic_coupling_MHz": {"r²SCAN": 1076, "LAK": 1081, "HSE06": 1127}, "principal_values_MHz": {"r²SCAN": [1071, 1077, 1080], "LAK": [1077, 1083, 1085], "HSE06": [1122, 1128, 1131]}}, {"nucleus": "¹⁷O of atom 87", "neighbours_(and_how_many_O_each_metal_has)": "Ga at 1.85 Å (4 O), Ga at 1.86 Å (5 O), Zn at 2.05 Å (4 O); H at 2.14 Å", "from_the_defect_Å": 2.14, "in_the_perfect_film": "Ga at 1.84 Å (4 O), Ga at 1.86 Å (5 O), Zn at 2.04 Å (4 O)", "moved_from_there_Å": 0.08, "spin_in_s,_p_and_d": {"r²SCAN": "0.006 0.071 0.000", "LAK": "0.006 0.077 0.000", "HSE06": "0.006 0.067 0.000"}, "isotropic_coupling_MHz": {"r²SCAN": -48.3, "LAK": -53.8, "HSE06": -45.6}, "principal_values_MHz": {"r²SCAN": [-34.1, -34.2, -76.7], "LAK": [-39.2, -39.2, -82.9], "HSE06": [-31.9, -32.1, -72.8]}}, {"nucleus": "⁶⁷Zn of atom 64", "neighbours": "O at 2.03, 2.03, 2.07, 2.19 and 2.23 Å; H at 1.78 Å; nearest metal In at 3.13 Å", "from_the_defect_Å": 1.78, "in_the_perfect_film": "O at 1.99, 2.01, 2.03, 2.17 and 2.18 Å; nearest metal In at 3.07 Å", "moved_from_there_Å": 0.08, "spin_in_s,_p_and_d": {"r²SCAN": "0.001 0.017 0.058", "LAK": "0.000 0.016 0.061", "HSE06": "0.004 0.021 0.049"}, "isotropic_coupling_MHz": {"r²SCAN": -1.5, "LAK": -4.4, "HSE06": 10.2}, "principal_values_MHz": {"r²SCAN": [-11.2, -12.8, 19.5], "LAK": [-14.6, -16.2, 17.4], "HSE06": [0.8, -0.9, 30.7]}}, {"nucleus": "¹⁷O of atom 133", "neighbours_(and_how_many_O_each_metal_has)": "Zn at 1.87 Å (4 O), In at 2.12 Å (5 O), In at 2.15 Å (6 O), Zn at 2.23 Å (5 O)", "from_the_defect_Å": 2.39, "in_the_perfect_film": "Zn at 1.88 Å (4 O), In at 2.15 Å (6 O), In at 2.16 Å (5 O), Zn at 2.17 Å (5 O)", "moved_from_there_Å": 0.12, "spin_in_s,_p_and_d": {"r²SCAN": "0.006 0.068 0.000", "LAK": "0.006 0.071 0.000", "HSE06": "0.006 0.065 0.000"}, "isotropic_coupling_MHz": {"r²SCAN": -47.8, "LAK": -50.7, "HSE06": -47.0}, "principal_values_MHz": {"r²SCAN": [-34.5, -34.7, -74.4], "LAK": [-37.6, -37.8, -76.6], "HSE06": [-34.0, -34.2, -72.9]}}, {"nucleus": "¹¹⁵In of atom 4", "neighbours": "O at 2.14, 2.14, 2.15, 2.16, 2.33 and 2.35 Å; nearest metal In at 3.17 Å", "from_the_defect_Å": 2.94, "in_the_perfect_film": "O at 2.13, 2.14, 2.15, 2.16, 2.35 and 2.37 Å; nearest metal In at 3.16 Å", "moved_from_there_Å": 0.02, "spin_in_s,_p_and_d": {"r²SCAN": "-0.001 -0.002 -0.001", "LAK": "-0.002 -0.002 -0.001", "HSE06": "-0.002 -0.002 -0.001"}, "isotropic_coupling_MHz": {"r²SCAN": -37.1, "LAK": -38.8, "HSE06": -37.9}, "principal_values_MHz": {"r²SCAN": [-36.1, -37.1, -38.1], "LAK": [-37.7, -38.9, -39.8], "HSE06": [-37.0, -37.8, -38.8]}}, {"nucleus": "⁶⁹Ga of atom 32", "neighbours": "O at 1.83, 1.83, 1.85 and 1.89 Å; nearest metal Ga at 2.87 Å", "from_the_defect_Å": 2.71, "in_the_perfect_film": "O at 1.83, 1.83, 1.84 and 1.88 Å; nearest metal Ga at 2.88 Å", "moved_from_there_Å": 0.03, "spin_in_s,_p_and_d": {"r²SCAN": "-0.001 -0.002 0.000", "LAK": "-0.002 -0.003 0.000", "HSE06": "-0.001 -0.002 -0.001"}, "isotropic_coupling_MHz": {"r²SCAN": -22.1, "LAK": -26.7, "HSE06": -21.2}, "principal_values_MHz": {"r²SCAN": [-21.6, -22.2, -22.6], "LAK": [-25.9, -26.7, -27.4], "HSE06": [-20.7, -21.3, -21.6]}}, {"nucleus": "¹¹⁵In of atom 3", "neighbours": "O at 2.05, 2.07, 2.07 and 2.11 Å; nearest metal Zn at 2.94 Å", "from_the_defect_Å": 3.15, "in_the_perfect_film": "O at 2.05, 2.06, 2.07 and 2.11 Å; nearest metal Zn at 2.94 Å", "moved_from_there_Å": 0.03, "spin_in_s,_p_and_d": {"r²SCAN": "-0.001 -0.001 0.000", "LAK": "-0.001 -0.002 0.000", "HSE06": "-0.001 -0.001 0.000"}, "isotropic_coupling_MHz": {"r²SCAN": -22.0, "LAK": -27.0, "HSE06": -25.2}, "principal_values_MHz": {"r²SCAN": [-21.2, -21.7, -23.1], "LAK": [-25.9, -26.5, -28.5], "HSE06": [-24.4, -24.9, -26.3]}}], "ESR_pattern's_standard_deviation_mT": {"whole": {"r²SCAN": 19.8, "LAK": 20.0, "HSE06": 20.7}, "without_the_nucleus_that_adds_most": {"r²SCAN": 4.7, "LAK": 5.1, "HSE06": 4.9}}, "run_times": ["r²SCAN single point with spin, and hyperfine couplings, in VASP (163 atoms): 1,921 s on 16 vCPUs (AMD EPYC).", "LAK single point with spin, and hyperfine couplings, in VASP (163 atoms): 1,821 s on 16 vCPUs (Intel Xeon).", "HSE06 single point with spin, and hyperfine couplings, in VASP (163 atoms): 4,271 s on 32 vCPUs (Intel Xeon)."]}